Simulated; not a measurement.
{"formula": "MgCoMnF6", "space_group": "P-31c", "property": "magnetic ordering temperature, exchange couplings and magnons", "method": {"name": "r²SCAN+U (U = 2.3 eV on Co and 1.7 eV on Mn) fit to collinear orders' energies, with a classical Monte Carlo", "program": "The DFT code and UppASD 6.0.2", "known_error": "On oxides and fluorides with a U it was mostly too low, and came within a quarter of the measured ordering temperature for 7 of 9 in our first test but only 1 of 11 in a second, where it gave 0.1 to 2 times the measured one, and it was far too high for a ferromagnetic iodide."}, "notes": ["The couplings are from the energies of collinear orders, with the relaxed crystal held. 12 runs were made, in cells of up to 36 atoms. The k-meshes have 24 to 48 points.", "In a ferrimagnet the Curie–Weiss temperature describes only the susceptibility far above the transition, and says little about the transition itself.", "The magnons are from linear spin-wave theory without anisotropy.", "The Curie–Weiss temperature is much rougher than an ordering temperature, and can have the wrong sign where couplings compete.", "A coupling's neighbours are the number of such pairs that an atom of its first site has, on average.", "With a U the couplings and magnons may still be too strong. Classical spins order too low, which can hide that in the temperature.", "The remaining notes are on the crystal's structure and ground state.", "In our tests on five chlorides and bromides, the gap in r²SCAN with a U was up to 1.5 eV too narrow. We have tested no fluoride, whose gap may be several eV too narrow.", "r²SCAN+U can choose the wrong magnetic order, or give one to a crystal that really has none."], "structure": {"cell": {"a": 5.193, "c": 9.076}, "sites": [["Mg", "2c", "1/3", "2/3", 0.25], ["Co", "2d", "2/3", "1/3", 0.25], ["Mn", "2b", 0, 0, 0], ["F", "12i", 0.0088, 0.3459, 0.1331]], "relaxed_in": "r²SCAN+U (U = 2.3 eV on Co and 1.7 eV on Mn)", "starting_structure": "a calculated one from the Alexandria database"}, "values": {"curie_temperature_K": 41, "mean_field_temperature_K": 57, "curie_weiss_temperature_K": -52, "model_keeps_the_order": true, "magnon_bandwidth_meV": 10, "spin_wave_stiffness_meV_Å2": 68, "exchange_stiffness_pJ_per_m": 0.51, "mean_spins_with_what_they_induce_μB": {"Co": 3.0, "Mn": 5.0}, "chief_couplings": [{"pair": "Co–Mn", "distance_Å": 3.76, "neighbours": 6, "spins": "opposed", "J_meV": -2.49}, {"pair": "Co–Mn", "distance_Å": 6.41, "neighbours": 6, "spins": "opposed", "J_meV": -0.02}, {"pair": "Mn–Mn", "distance_Å": 4.54, "neighbours": 2, "spins": "parallel", "J_meV": -0.04}, {"pair": "Mn–Mn", "distance_Å": 5.19, "neighbours": 6, "spins": "parallel", "J_meV": 0.01}, {"pair": "Mn–Mn", "distance_Å": 6.9, "neighbours": 6, "spins": "parallel", "J_meV": -0.06}, {"pair": "Co–Co", "distance_Å": 5.44, "neighbours": 6, "spins": "parallel", "J_meV": 0.0}]}, "ground_state": {"method": "r²SCAN+U", "program": "dft", "energy_above_hull_meV_per_atom": 19, "magnetic_order": "ferrimagnetic"}, "notes_on_the_results": {"notes": ["They are fitted to E = −Σ J e·e over pairs of unit vectors, so a positive J favours parallel spins. There are 7 couplings, out to 6.9 Å, which take in those of longer bonds. Of the couplings, 1 is too small to tell from none, and taken as none. The fit has no separate term for one bond within that reach, at 6.90 Å, so its coupling is either missing or taken in by others. The fit misses the energies by 0.00 meV per spin, where those energies span 15 meV per spin.", "All of one atom's couplings add up to: Co +15.0, Mn +14.6 meV. In such a sum each counts as positive where it favours this order. In the model, parallel spins lie 15 meV per spin above this order, with the structure held.", "In the model this order is stable against every small turn, so no spiral, canting or other order lies lower.", "With the same couplings, quantum spins that all had one S would have mean-field and Curie–Weiss temperatures (S + 1)/S times as large as these classical ones. But the model's moments differ in size, and if the real spins do too, no such factor holds."]}, "run_times": {"this_property": ["r²SCAN+U single point, 5 runs (18 atoms, 48 k-points, spin-polarised): 14 to 29 s each on 4 vCPUs (AMD EPYC), summing to 1.8 min.", "r²SCAN+U single point, 7 runs (36 atoms, 24 k-points, spin-polarised): 13 to 22 s each on 16 vCPUs (AMD EPYC), summing to 1.8 min.", "UppASD, classical Heisenberg Monte Carlo temperature scan with the model's ground state and spin waves (4 spins and 44 couplings per cell, supercells of some thousands of spins): 17 s on 16 vCPUs (AMD EPYC).", "Together these used 41 vCPU-minutes."]}}